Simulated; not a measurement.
{"formula": "FeRuP4", "space_group": "P2/m", "property": "relaxed structure and formation energy", "method": {"name": "r²SCAN", "program": "dft", "known_error": "On compounds other than oxides and halides in our tests, it missed measured formation enthalpies by 0.06 eV per atom and volumes by 1.6% on average. Its competing phases and elements may have used any of our builds. Put on one zero, their energies agreed within 0.13 meV per atom in nine of ten, but about one magnetic run in fifty ended in another state."}, "notes": ["A learned potential took the relaxation's first steps, and DFT finished it. No distortion of lower symmetry was looked for, except any that an order of spins or orbitals brings, so the crystal may be unstable against one.", "The hull is built from a list of measured and predicted phases of these elements, in the same method. Most of those were relaxed by a learned potential and then loosely by DFT, which in a few left the potential's cell as it was.", "In our tests the cohesive energies of 22 transition metals missed by 0.4 eV per atom on average, and a compound carries its elements' errors in proportion.", "A label such as P1 counts that element's sites, in the structure's order.", "Our list of phases has no other structure of this formula, so none was compared.", "r²SCAN puts the magnetic metals Cr, Fe and Co too low in energy beside many of their compounds, so one that has been made can seem unstable, most of all where that element is among its competing phases. In our tests, the formation energies of CoSb, Co₂P, Zr₂Co, HfCo₂, FeGe, FeSi and Cr₃Si lay about 0.1 to 0.2 eV per atom above measured ones, but those of Pt's alloys with Cr or Fe (CrPt₃, FePt, FePt₃ and Fe₃Pt) lay about as far below."], "caution": "Some of these results are doubtful; see the notes after them.", "structure": {"cell": {"a": 5.023, "b": 2.82, "c": 5.771, "beta": 90.04}, "sites": [["Fe", "1a", 0, 0, 0], ["Ru", "1h", 0.5, 0.5, 0.5], ["P", "2m", 0.1584, 0, 0.6349], ["P", "2n", 0.3247, 0.5, 0.1221]], "relaxed_in": "r²SCAN", "before_relaxation": {"source": "a calculated one from the Open Quantum Materials Database", "space_group": "P2/m", "cell": {"a": 5.045, "b": 2.82, "c": 5.778, "beta": 90.04}, "sites": [["Fe", "1a", 0, 0, 0], ["Ru", "1h", 0.5, 0.5, 0.5], ["P", "2m", 0.1571, 0, 0.6365], ["P", "2n", 0.3252, 0.5, 0.1229]]}}, "values": {"formation_energy_eV_per_atom": -0.54, "energy_above_hull_meV_per_atom": 22, "cohesive_energy_eV_per_atom": 4.62, "band_gap_eV": 0.48, "gap_is_direct": false, "least_direct_gap_eV": 0.84, "density_g_per_cm3": 5.7, "volume_Å3_per_atom": 13.63, "magnetic_order": "none", "dimensions_of_bonding": 3, "is_polar": false, "nearest_neighbours_Å": {"P–P": 2.23, "Fe–P": 2.25, "Ru–P": 2.35}, "neighbours": {"Fe": "6 P (2 at 2.25 and 4 at 2.27 Å) and 2 Fe at 2.82 Å [FeP₆ octahedron, angles 77 to 103°]", "Ru": "6 P at 2.35 Å and 2 Ru at 2.82 Å [RuP₆ octahedron, angles 74 to 106°]", "P1": "1 P at 2.23 Å, 1 Fe at 2.25 Å and 2 Ru at 2.35 Å", "P2": "1 P at 2.26 Å, 2 Fe at 2.27 Å and 1 Ru at 2.35 Å"}, "lowest_mixture_of_other_formulas": [{"formula": "FeP2", "space_group": "Pnnm", "share_of_atoms": 0.5, "formation_energy_eV_per_atom": -0.433, "structure_is_from": "the Materials Project"}, {"formula": "RuP2", "space_group": "Pnnm", "share_of_atoms": 0.5, "formation_energy_eV_per_atom": -0.69, "structure_is_from": "the Materials Project"}], "energy_above_that_mixture_meV_per_atom": 22}, "notes_on_the_results": {"notes": ["With a gap as narrow as this crystal's, r²SCAN can put the wrong valley lowest, as it does in Ge.", "Through its 6 P, Fe shares edges with 2 Fe, and corners with 8 Ru. Through its 6 P, Ru shares edges with 2 Ru, and corners with 8 Fe.", "The formation energy is relative to ferromagnetic bcc Fe, hcp Ru and black P (measured enthalpies usually start from red P or else from white P, which lies higher).", "No moments survive from a start with parallel spins.", "The band gap is indirect, from the zone-boundary point k = (0.5, 0.5, −0.5) to a point near k = (0, 0.25, 0). The least direct gap lies at the zone-boundary point k = (0.5, 0.5, −0.5). Here k is in the reciprocal axes of the conventional cell.", "In r²SCAN, a gap as narrow as this crystal's is often half the real one, or less."]}, "run_times": {"relaxation_and_ground_state": ["The learned potential PET-OMat, first guess at the structure, which DFT may not use (6 atoms): 8 s on 4 vCPUs (AMD EPYC).", "r²SCAN single point, 3 runs (6 atoms): from 10 s (480 k-points) to 11 s (96 k-points, spin-polarised) on 4 vCPUs (AMD EPYC), summing to 31 s.", "r²SCAN relaxation (6 atoms, 216 k-points, 6 steps): 13 s on 4 vCPUs (AMD EPYC).", "r²SCAN single point with band energies, 2 runs (6 atoms, 252 k-points): 8 s (bands at 55 k-points) and 18 s (bands at 397 k-points) on 4 vCPUs (AMD EPYC).", "Together these used 5.2 vCPU-minutes."]}}